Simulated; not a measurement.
{"formula": "KBe2B3O7", "space_group": "C2/c", "property": "electric field gradients and quadrupole couplings", "method": {"name": "r²SCAN", "program": "dft", "known_error": "In our tests on 74 crystals, 83 quadrupole couplings of various elements lay typically 10% from the measured ones, and within 25% four times in five, though small ones can be far off."}, "notes": ["The gradients are for atoms at rest. Vzz is the tensor's principal value of largest size. A coupling is the size of eQVzz/h, for the isotope's tabulated quadrupole moment Q (Stone, IAEA, INDC(NDS)-0833, 2021). A site's number counts its element's sites in the structure's order.", "The remaining notes are on the crystal's structure and ground state.", "The gap in r²SCAN is typically 20 to 30% too narrow, by our tests."], "caution": "Some of these results are doubtful; see the notes after them.", "values": {"sites": {"K": {"Vzz_1e21_V_per_m2": 2.11, "asymmetry": 0.22, "isotope": "39K", "quadrupole_coupling_size_MHz": 3.07, "highest_NQR_line_MHz": 1.55}, "Be": {"Vzz_1e21_V_per_m2": -0.33, "asymmetry": 0.24, "isotope": "9Be", "quadrupole_coupling_size_MHz": 0.419, "highest_NQR_line_MHz": 0.212}, "B1": {"Vzz_1e21_V_per_m2": 2.65, "asymmetry": 0.02, "Vzz_axis": "at 90° to its shortest bond (to O)", "isotope": "11B", "quadrupole_coupling_size_MHz": 2.61, "highest_NQR_line_MHz": 1.3}, "B2": {"Vzz_1e21_V_per_m2": 2.7, "asymmetry": 0.45, "Vzz_axis": "at 88° to its shortest bond (to O)", "isotope": "11B", "quadrupole_coupling_size_MHz": 2.65, "highest_NQR_line_MHz": 1.37}, "O1": {"Vzz_1e21_V_per_m2": 5.62, "asymmetry": 0.59, "isotope": "17O", "quadrupole_coupling_size_MHz": 3.48, "highest_NQR_line_MHz": 0.985}, "O2": {"Vzz_1e21_V_per_m2": 8.28, "asymmetry": 0.56, "isotope": "17O", "quadrupole_coupling_size_MHz": 5.13, "highest_NQR_line_MHz": 1.46}, "O3": {"Vzz_1e21_V_per_m2": -6.99, "asymmetry": 0.8, "isotope": "17O", "quadrupole_coupling_size_MHz": 4.33, "highest_NQR_line_MHz": 1.18}, "O4": {"Vzz_1e21_V_per_m2": -6.56, "asymmetry": 0.9, "isotope": "17O", "quadrupole_coupling_size_MHz": 4.06, "highest_NQR_line_MHz": 1.09}}}, "structure": {"cell": {"a": 10.395, "b": 8.984, "c": 6.531, "beta": 114.71}, "sites": [["K", "4e", 0, 0.1777, 0.25], ["Be", "8f", 0.1545, 0.2097, 0.843], ["B", "4e", 0, 0.5502, 0.25], ["B", "8f", 0.2485, 0.0193, 0.1836], ["O", "4e", 0, 0.7024, 0.25], ["O", "8f", 0.1142, 0.4661, 0.2643], ["O", "8f", 0.1502, 0.0705, 0.6969], ["O", "8f", 0.2211, 0.1658, 0.1174]], "relaxed_in": "r²SCAN", "starting_structure": "a measured one from the Crystallography Open Database"}, "ground_state": {"method": "r²SCAN", "program": "dft", "energy_above_hull_meV_per_atom": 8, "magnetic_order": "none"}, "notes_on_the_results": {"notes": ["By Löwdin's projections, B1's p orbital along the axis of Vzz holds 0.50 electrons, and the two across it 0.62 each on average; B2's p orbital along the axis of Vzz holds 0.51 electrons, and the two across it 0.63 each on average. These counts move charge from anions to cations, so they compare only between sites with like neighbours, and to about 0.03 electron. In our tests an imbalance of under 0.2 electron followed the gradient poorly.", "Where the asymmetry is near 1, Vzz's sign and axis say little."]}, "run_times": {"this_property": ["r²SCAN single point with electric field gradients (26 atoms, 147 k-points): 8 s on 16 vCPUs (AMD EPYC).", "r²SCAN single point (26 atoms, 147 k-points): 11 s on 16 vCPUs (AMD EPYC).", "Together these used 5.1 vCPU-minutes."]}}